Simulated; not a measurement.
{"formula": "MgCoCl4·8H2O", "space_group": "P-1", "property": "magnetic ground state among collinear orders", "method": {"name": "r²SCAN+U+rVV10 (U = 2.3 eV on Co)", "program": "dft", "known_error": "On oxides and halides with a U in our tests, it told rightly whether a magnet has a net moment or is an antiferromagnet in 158 of 184, missed measured ordered moments by 0.3 μB on average, and gave an order to 10 of 11 that really have none. Its competing phases and elements may have used any of our builds. Put on one zero, their energies agreed within 0.13 meV per atom in nine of ten, but about one magnetic run in fifty ended in another state."}, "notes": ["The moments are spins alone, and a site's is that within a sphere whose radius is about 0.4 of its atom's shortest bond.", "A label such as Cl2 counts that element's sites, in the structure's order.", "In our tests on oxides, the gap in r²SCAN with a U missed measured ones by 0.5 eV on average, and was about as often too wide as too narrow."], "caution": "Some of these results are doubtful; see the notes after them.", "values": {"magnetic_order": "antiferromagnetic", "kind_of_order_is_decided_in_this_method": true, "net_moment_μB_per_formula_unit": 0.0, "site_moments_μB": {"Co": [2.58, -2.58], "Cl2": [0.03, -0.03]}, "list_of_orders": [{"order": "the ground state's order (spins opposed in all of the Co–Co pairs at 5.98 Å, all at 6.26 Å and all at 8.35 Å)", "energy_meV_per_magnetic_atom": -1.2}, {"order": "spins opposed in all of the Co–Co pairs at 5.98 Å, all at 6.26 Å and none at 8.35 Å", "energy_meV_per_magnetic_atom": -1.1}, {"order": "spins opposed in none of the Co–Co pairs at 5.98 Å, all at 6.26 Å and all at 8.35 Å", "energy_meV_per_magnetic_atom": -1.0}, {"order": "spins opposed in none of the Co–Co pairs at 5.98 Å, all at 6.26 Å and none at 8.35 Å", "energy_meV_per_magnetic_atom": -1.0}, {"order": "parallel spins", "energy_meV_per_magnetic_atom": 0}]}, "structure": {"cell": {"a": 5.975, "b": 6.265, "c": 8.345, "alpha": 80.91, "beta": 89.91, "gamma": 82.74}, "sites": [["Mg", "1a", 0, 0, 0], ["Co", "1h", 0.5, 0.5, 0.5], ["O", "2i", 0.0989, 0.6793, 0.0967], ["O", "2i", 0.1719, 0.9416, 0.7947], ["O", "2i", 0.2425, 0.7442, 0.4354], ["O", "2i", 0.2904, 0.0951, 0.0883], ["H", "2i", -0.0145, 0.5963, 0.1506], ["H", "2i", 0.0946, 0.7312, 0.4839], ["H", "2i", 0.2386, 0.6375, 0.1598], ["H", "2i", 0.2463, 0.7958, 0.7855], ["H", "2i", 0.2232, 0.0438, 0.707], ["H", "2i", 0.2685, 0.8954, 0.4331], ["H", "2i", 0.2829, 0.1612, 0.1866], ["H", "2i", 0.3708, 0.1869, 0.0093], ["Cl", "2i", 0.2482, 0.2373, 0.4401], ["Cl", "2i", 0.378, 0.4591, 0.7834]], "relaxed_in": "r²SCAN+U+rVV10 (U = 2.3 eV on Co)", "starting_structure": "a measured one from the Crystallography Open Database"}, "ground_state": {"method": "r²SCAN+U+rVV10", "program": "dft", "energy_above_hull_meV_per_atom": 0}, "notes_on_the_results": {"notes": ["By their coarse meshes of k-points, the list's energies can be several meV off.", "Its volume ends 6% smaller than in the measured structure from which it began. The calculation leaves out thermal and zero-point expansion.", "Spins are opposed in all of the Co–Co pairs at 5.98 Å and in all at 6.26 Å. The spins form alternating (111) layers, 4.2 Å apart.", "This is the lowest state found from nine collinear starts. The list's distances and energies, per Co, are from rougher runs with fewer k-points, on the structure relaxed from parallel spins. With the full k-points, and relaxed only where that promised a gain, this state lies 1.2 meV per Co below parallel spins. Relaxing this order promised next to no gain, so its structure is the one to which the parallel start relaxed. The list leaves out further states, from −0.2 up.", "The electrons with a U may settle in several states, and this is the lowest that a search found in this cell."]}}